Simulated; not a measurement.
{"formula": "Gd2Cu2O2TeS", "space_group": "P4mm", "property": "refractive index and optical absorption", "method": {"name": "r²SCAN by independent particles, moved to HSE06's gap, without excitons, local fields, phonons or spin–orbit coupling", "program": "dft", "known_error": "We have no test on magnets, and in our tests on 54 other crystals with direct gaps over 1.2 eV, it missed the refractive index measured below the gap by 3% on average."}, "notes": ["In a magnet one shift for all transitions is crude, and those within an ion's own shell, which colour many such crystals, are missing. If p, d or f levels of Te form a band edge, spin–orbit coupling mixes them, which can brighten a weak or forbidden transition, though not one that parity forbids, and can shrink the spread between polarisations. r²SCAN misplaces the f levels of Gd, so the transitions from or to them are unreliable.", "Spin–orbit coupling, which is left out, narrows the band gap by an estimated 0.15 eV, and may move the onsets by as much.", "The onsets share the error of HSE06's gap. In our tests on 80 compounds of Cu or Ag, HSE06 missed the measured gap by 0.35 eV on average, and was usually too narrow.", "The remaining notes are on the crystal's structure and ground state.", "The gap in r²SCAN is typically 20 to 30% too narrow, by our tests.", "With spin–orbit coupling a gap in r²SCAN is usually too narrow, so it needn't be nearer the real one than the gap without.", "r²SCAN can choose the wrong magnetic order, or give one to a crystal that really has none."], "caution": "Some of these results are doubtful; see the notes after them.", "values": {"refractive_index_at_long_wavelengths": 2.71, "electronic_permittivity": 7.36, "refractive_index_at_589_nm": 2.99, "refractive_index_at_589_nm_by_polarisation": {"across c": 3.04, "along c": 2.89}, "birefringence_at_long_wavelengths": 0.074, "birefringence_at_589_nm": 0.154, "abbe_number": null, "onset_of_direct_absorption_at_1_per_μm_eV": 2.23, "onset_above_band_gap_eV": 0.31, "onset_of_direct_absorption_at_10_per_μm_eV": 3.23, "direct_absorption_at_589_nm_per_μm": 0.38, "efficiency_of_an_ideal_solar_cell_0.5_μm_thick_by_direct_absorption_percent": 16.9}, "structure": {"cell": {"a": 3.935, "c": 8.887}, "sites": [["Gd", "1a", 0, 0, 0], ["Gd", "1b", 0.5, 0.5, 0.257], ["Cu", "2c", 0.5, 0, 0.6767], ["O", "2c", 0.5, 0, 0.1288], ["Te", "1a", 0, 0, 0.4706], ["S", "1b", 0.5, 0.5, 0.8233]], "relaxed_in": "r²SCAN", "starting_structure": "a calculated one from the Open Quantum Materials Database"}, "ground_state": {"method": "r²SCAN", "program": "dft", "energy_above_hull_meV_per_atom": 76, "magnetic_order": "ferrimagnetic", "kind_of_order_is_decided_in_this_method": false}, "notes_on_the_results": {"notes": ["Every transition is moved up by 0.52 eV, which makes the least direct gap 1.92 eV, as in HSE06. That is also its band gap.", "The transition across r²SCAN's least direct gap, at Γ, is weak: its Kane energy 2|p|²/m is 0.59 eV, as a mean over polarisations (0.88 across c and 0.00 along c). That is summed over the 2 transitions within about 0.03 eV of the lowest. The first transition at that point whose mean Kane energy is 1 eV or more lies 1.22 eV higher.", "Direct absorption that is under 1 per μm, but can still matter in a thick piece, begins at the least direct gap of 1.92 eV.", "Some polarisation reaches 1 per μm at 2.20 eV, and at 2.63 eV all of them do, a spread of 0.43 eV. By axis, it is first reached at 2.20 eV across c and 2.63 eV along c.", "Up to 9 eV, the mean ε₂, smoothed by 0.1 eV, has peaks of 7.8 at 3.9 eV, 9.4 at 5.5 eV and 8.5 at 7.3 eV.", "Light of 589 nm lies above the direct gap, so the index there is the real part of a complex one, which we haven't tested and which can change fast with the wavelength. The mean index rises by 0.2407 from 656 to 486 nm, for an Abbe number of 8.3, which doesn't count, since the crystal absorbs at or near those wavelengths.", "Sunlight (AM1.5G) offers 16.4 mA/cm² above the band gap of 1.92 eV, of which a film 500 nm thick on a mirror, with no reflection at its front, absorbs 11.4. With only the radiative loss of a perfect absorber with that gap, a film's efficiency would be 16.9%.", "The remaining notes are on the crystal's structure and ground state.", "The magnetic order is undecided, since the lowest states are too close to rank with confidence. Its opposed Gd moments are equal, as in an antiferromagnet, and it counts as ferrimagnetic only because no symmetry relates their sites."]}, "run_times": {"this_property": ["HSE06 single point with band energies (8 atoms, 64 k-points, bands at 1 k-point, spin-polarised): 38 s on 16 vCPUs (Intel Xeon).", "r²SCAN single point with independent-particle optics (8 atoms, 392 k-points, 196-point k-mesh for the optics, 107 bands, k·p interpolation between the k-points, spin-polarised): 2.2 min on 4 vCPUs (Intel Xeon).", "r²SCAN single point with independent-particle optics (8 atoms, 392 k-points, 1 k-point for the optics, 36 empty bands, spin-polarised): 5.7 min on 4 vCPUs (Intel Xeon).", "Together these used 42 vCPU-minutes."]}}